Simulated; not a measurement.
{"formula": "MoI2", "space_group": "Cmce", "property": "relaxed structure and ground state", "method": {"name": "r²SCAN+rVV10", "program": "dft", "spin_orbit_shift_from": {"band gap": "r²SCAN+rVV10+SOC", "formation energy": "r²SCAN+rVV10+SOC"}, "in_general": "The crystal is relaxed with density functional theory in a plane-wave PAW code, using r²SCAN+rVV10, with spin. That is r²SCAN, a meta-GGA functional, with the nonlocal rVV10 term for dispersion forces. DFT starts from a learned potential's guess (PET-MAD or PET-OMat) where that lies near the starting structure, and from the starting structure too where the guess goes far. A few collinear magnetic orders are tried wherever a moment survives, and the relaxation keeps the starting symmetry unless such an order lowers it. All this is at 0 K, for perfectly ordered crystals, without zero-point energy, spin–orbit coupling or a Hubbard U.", "caveats": ["The edges weren't searched for, so the gap with spin–orbit coupling may be narrower."]}, "values": {"volume_Å3_per_atom": 35.09, "density_g_per_cm3": 5.52, "formation_energy_eV_per_atom": -0.437, "cohesive_energy_eV_per_atom": 3.41, "band_gap_eV": 1.88, "least_direct_gap_eV": 1.89, "formation_energy_with_spin_orbit_eV_per_atom": -0.42, "band_gap_with_spin_orbit_eV": 1.77, "magnetic_order": "none"}, "structure": {"cell": {"a": 15.826, "b": 12.637, "c": 12.634}, "sites": [["Mo", "8d", 0.1184, 0, 0], ["Mo", "8f", 0, 0.0652, 0.1338], ["Mo", "8f", 0, 0.1339, 0.935], ["I", "8d", 0.2969, 0, 0], ["I", "8f", 0, 0.1525, 0.3476], ["I", "16g", 0.1239, 0.0727, 0.7909], ["I", "16g", 0.1245, 0.2089, 0.0726]], "relaxed_in": "r²SCAN+rVV10", "starting_structure": "a measured one from the Crystallography Open Database", "before_relaxation": {"space_group": "Cmce", "cell": {"a": 15.803, "b": 12.562, "c": 12.562}, "sites": [["Mo", "8d", 0.1193, 0, 0], ["Mo", "8f", 0, 0.0654, 0.1356], ["Mo", "8f", 0, 0.1357, 0.9347], ["I", "8d", 0.2968, 0, 0], ["I", "8f", 0, 0.1505, 0.3492], ["I", "16g", 0.1233, 0.0736, 0.7915], ["I", "16g", 0.1237, 0.2086, 0.0733]]}}, "measured": ["Measured at an unlisted temperature: a = 15.803 Å, b = 12.562 Å and c = 12.562 Å (Zhurnal Neorganicheskoi Khimii 26, 1964, 1981; COD 1529547). The relaxed volume is 1.3% larger. In the measured cell, the relaxed fractional coordinates put every atom within 0.04 Å of its measured place."], "notes_on_the_results": {"notes": ["Relaxed MoI₂: space group Cmce, 36 atoms in the primitive cell, 35.09 Å³ per atom, 5.52 g/cm³", "Neighbours: Mo1, Mo2 and Mo3 have 4 Mo at 2.65 to 2.66 Å and 5 I at 2.78 to 2.92 Å. I1 has 1 Mo at 2.82 Å. I2 has 2 Mo at 2.92 Å (134° apart). I3 and I4 have 3 Mo at 2.78 to 2.80 Å.", "The strongest bonds, judged by their lengths, form layers, and the shortest contact between those is I–I at 3.99 Å.", "DFT ends in this structure both from the starting structure and from a learned potential's guess.", "Formation energy: −0.437 eV per atom, from bcc Mo (space group Im-3m) and solid I₂ (space group Cmce).", "Magnetism: no moments survive from a start with parallel spins.", "Band gap (r²SCAN+rVV10): 1.88 eV, indirect, from a point near k = (0, 0.5, 0.33) to the zone-boundary point k = (0.5, 0.5, 0.5). At their nearest, the two edges' k-points lie 0.22 Å⁻¹ apart. The least direct gap is 1.89 eV, at a point near k = (0, 0.49, 0.38). Here k is in the reciprocal axes of the conventional cell.", "Band gap in r²SCAN+rVV10, with spin–orbit coupling: 1.77 eV, against 1.88 eV without it. The edges weren't searched for, so the gap with it may be narrower. With it the least direct gap is 1.80 eV.", "In r²SCAN+rVV10 the coupling raises the formation energy by 0.017 eV per atom, to −0.420."]}, "run_times": {"this_calculation": ["The learned potential PET-MAD, first guess at the structure, which DFT may not use (36 atoms): 13 s on 4 vCPUs (Intel Xeon).", "r²SCAN+rVV10 single point, 3 runs (36 atoms, 8 k-points): from 19 s to 77 s (spin-polarised) on 4 vCPUs (Intel Xeon), summing to 2.6 min.", "r²SCAN+rVV10 relaxation, 4 runs (36 atoms): from 17 s (8 k-points, 4 steps) to 32 s (8 k-points, 5 steps) on 16 vCPUs, summing to 1.8 min.", "r²SCAN+rVV10 single point with band energies, 2 runs (36 atoms, 8 k-points): 4 s (bands at 22 k-points) and 4 s (bands at 25 k-points) on one H100 GPU.", "r²SCAN+rVV10 single point with band energies (36 atoms, 8 k-points, bands at 10 k-points): 15 s on 16 vCPUs (AMD EPYC).", "r²SCAN+rVV10+SOC single point with band energies (36 atoms, 8 k-points, bands at 11 k-points): 70 s on 16 vCPUs (AMD EPYC).", "Together these used 63 vCPU-minutes and 8 s of an H100."]}}